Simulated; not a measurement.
{"material": "amorphous Hf₀.₉Ca₀.₁O₁.₉ on Si", "family": "amorphous insulators on silicon, germanium and other cubic channels", "design": {"channel": "Si", "host": "Hf", "guest": "Ca", "share": 0.1, "nitrogen": 0}, "what": "one periodic stack of amorphous Hf₀.₉Ca₀.₁O₁.₉ and Si(001), with two interfaces", "formula": "Ca4Hf35O90Si88", "method": "A stack is periodic, with two abrupt interfaces on Si(001), and has no native oxide, interlayer, hydrogen or fixed charge. The insulator has just enough extra anions to take the electrons of the faces' cut bonds. The insulator was melted and quenched between the faces by the learned potential PET-MAD, with every mass set to 25 u, under restraints that keep the channel whole, its back bonds free of anions, the anions apart and the film unpolarised. Then r²SCAN relaxed it for up to about eight steps at one k-point, with the channel's inner planes held, and lined up the two sides by the potentials at their atoms. The insulator's edges are medians over 6 cells of the glass alone, which PET-MAD quenched and r²SCAN relaxed. They are from PBE0 with 1/ε∞ of exact exchange, in one snapshot of PET-MAD's zero-point and 300 K vibrations. The channel's edges are HSE06's at r²SCAN's lattice, with the valence edge raised as spin–orbit coupling raises r²SCAN's. The code is our DFT code, but for the channel's lattice and spin–orbit shift and the glass's ε∞, which are VASP's.", "check_against_measurements": {"summary": "This method failed its check, against internal photoemission from one group on 12 channels and photoemission from seven groups on silicon. Between channels, a change in the insulator's conduction edge over the channel's valence edge was 0.68 eV off (root mean square), where 0.5 was allowed and predicting no change gives 0.70. A change of insulator was 0.69 eV off for electrons, against 0.64, and 0.87 for holes, against 0.92. Without silica, both were about twice as far off as predicting no change. Against internal photoemission, the conduction edges of insulators other than silica lay 0.5 eV too low on silicon, on average, and 0.5 eV too high on germanium. Barriers for holes were 0.7 eV too high on average, and Al₂O₃'s and HfO₂'s on silicon 0.9 to 2.3 eV too high. Nine of the alloy channels weren't compared, SiGe among them. The channel's gap, which the barrier for electrons subtracts, is unchecked, as are the density, the permittivity and the bonds.", "properties": {}}, "caveats": ["The potential feels no long-range field, and it sets where the ions near the interface end up, and so the interface's dipole. Melting eight pairs again in r²SCAN moved their mean barriers by up to 0.7 eV, and the standard errors leave that out.", "A stack has a gap if r²SCAN gives it over 0.3 eV at its one k-point. The others are averaged in, and the mean is unsound if they are the majority.", "By our own rule, a cell is partly crystallised if its cations' strongest Bragg peak is over half a perfect crystal's. Glassy ones have 0.15 to 0.4 of it, and some lie between.", "The hybrid's gaps of these glasses can miss those of real films by about 2 eV either way. Silica's is 9.9 eV against a measured 8.9 (Afanas'ev and Stesmans, 2000)."], "against_photoemission": "This very pair wasn't compared. In the check's HfO₂ on Si, the insulator's conduction edge over the channel's valence edge is 0.65 eV below the median of 3 series of measurements (whose values span 0.1 eV), and the barrier for holes is 1.12 eV above the median of 6 series of measurements (whose values span 0.6 eV). In the check's Hf₀.₉Si₀.₁O₂ on Si, the insulator's conduction edge over the channel's valence edge is 0.25 eV below one group's measured value, and the barrier for holes is 0.63 eV above one group's measured value. This design may miss by another amount.", "this_stack": {"electron_barrier_ev": 1.349, "hole_barrier_ev": 3.769, "r2scan_gap_at_one_k_point_ev": 1.082}, "mean_of_all_stacks": {"electron_barrier_ev": 1.616, "hole_barrier_ev": 3.502, "percent_with_a_gap": 100.0}, "partly_crystallised": false, "strongest_bragg_peak_of_the_cations": 0.246, "mean_atom_of_the_channel_faces": {"bonds_to_insulator_anions": 2.0, "bonds_to_insulator_cations": 0.0, "bonds_along_the_face": 0.0, "share_with_under_four_bonds": 0.0}, "largest_force_left_ev_angstrom": 0.106, "quench_ps": 13.8, "structure_from_learned_potential": {"lattice_angstrom": [[10.88, 0.0, 0.0], [0.0, 10.88, 0.0], [0.0, 0.0, 31.369]], "sites_fractional": [["Si", 0.9777, 0.9636, 0.4451], ["Si", 0.2676, 0.259, 0.4349], ["Si", 0.0222, 0.5037, 0.4423], ["Si", 0.2219, 0.7127, 0.432], ["Si", 0.524, 0.0262, 0.4324], ["Si", 0.7287, 0.2296, 0.4303], ["Si", 0.4756, 0.4666, 0.4381], ["Si", 0.7604, 0.7638, 0.436], ["Si", 0.1253, 0.3703, 0.3928], ["Si", 0.375, 0.1243, 0.3895], ["Si", 0.1168, 0.8673, 0.394], ["Si", 0.3744, 0.6132, 0.392], ["Si", 0.6186, 0.3721, 0.3899], ["Si", 0.8821, 0.1159, 0.3955], ["Si", 0.6248, 0.8733, 0.391], ["Si", 0.8746, 0.6157, 0.3964], ["Si", 0.9987, 0.2464, 0.3495], ["Si", 0.2457, 0.9947, 0.3492], ["Si", 0.9942, 0.7442, 0.3489], ["Si", 0.2466, 0.4961, 0.3473], ["Si", 0.4972, 0.2484, 0.3456], ["Si", 0.7528, 0.9993, 0.3483], ["Si", 0.4968, 0.7471, 0.3487], ["Si", 0.7496, 0.4989, 0.3491], ["Si", 0.125, 0.125, 0.3035], ["Si", 0.375, 0.375, 0.3035], ["Si", 0.125, 0.625, 0.3035], ["Si", 0.375, 0.875, 0.3035], ["Si", 0.625, 0.125, 0.3035], ["Si", 0.875, 0.375, 0.3035], ["Si", 0.625, 0.625, 0.3035], ["Si", 0.875, 0.875, 0.3035], ["Si", 0.0, 0.0, 0.2601], ["Si", 0.25, 0.25, 0.2601], ["Si", 0.0, 0.5, 0.2601], ["Si", 0.25, 0.75, 0.2601], ["Si", 0.5, 0.0, 0.2601], ["Si", 0.75, 0.25, 0.2601], ["Si", 0.5, 0.5, 0.2601], ["Si", 0.75, 0.75, 0.2601], ["Si", 0.125, 0.375, 0.2168], ["Si", 0.375, 0.125, 0.2168], ["Si", 0.125, 0.875, 0.2168], ["Si", 0.375, 0.625, 0.2168], ["Si", 0.625, 0.375, 0.2168], ["Si", 0.875, 0.125, 0.2168], ["Si", 0.625, 0.875, 0.2168], ["Si", 0.875, 0.625, 0.2168], ["Si", 0.0, 0.25, 0.1734], ["Si", 0.25, 0.0, 0.1734], ["Si", 0.0, 0.75, 0.1734], ["Si", 0.25, 0.5, 0.1734], ["Si", 0.5, 0.25, 0.1734], ["Si", 0.75, 0.0, 0.1734], ["Si", 0.5, 0.75, 0.1734], ["Si", 0.75, 0.5, 0.1734], ["Si", 0.125, 0.125, 0.1301], ["Si", 0.375, 0.375, 0.1301], ["Si", 0.125, 0.625, 0.1301], ["Si", 0.375, 0.875, 0.1301], ["Si", 0.625, 0.125, 0.1301], ["Si", 0.875, 0.375, 0.1301], ["Si", 0.625, 0.625, 0.1301], ["Si", 0.875, 0.875, 0.1301], ["Si", 0.9992, 0.9984, 0.0863], ["Si", 0.2525, 0.2531, 0.0854], ["Si", 0.9942, 0.5028, 0.0869], ["Si", 0.2466, 0.7585, 0.0875], ["Si", 0.498, 0.0016, 0.0854], ["Si", 0.7488, 0.2556, 0.0875], ["Si", 0.4973, 0.5006, 0.0865], ["Si", 0.7522, 0.7528, 0.0853], ["Si", 0.1192, 0.3807, 0.0446], ["Si", 0.3831, 0.1337, 0.04], ["Si", 0.1265, 0.8795, 0.0405], ["Si", 0.3761, 0.6389, 0.0464], ["Si", 0.6258, 0.3782, 0.0427], ["Si", 0.8765, 0.1318, 0.0463], ["Si", 0.6288, 0.8812, 0.0423], ["Si", 0.8769, 0.6272, 0.0403], ["Si", 0.02, 0.2302, 0.0019], ["Si", 0.2343, 0.0297, 0.9996], ["Si", 0.0229, 0.7326, 0.9968], ["Si", 0.229, 0.532, 0.0081], ["Si", 0.5349, 0.2353, 0.9951], ["Si", 0.7414, 0.0275, 0.0018], ["Si", 0.5239, 0.7337, 0.0011], ["Si", 0.7282, 0.521, 0.9989], ["Hf", 0.0633, 0.8868, 0.5508], ["O", 0.2532, 0.6206, 0.5702], ["O", 0.9336, 0.7653, 0.8558], ["O", 0.696, 0.8543, 0.901], ["O", 0.6472, 0.2765, 0.6601], ["O", 0.2867, 0.8608, 0.8001], ["O", 0.697, 0.6314, 0.8677], ["O", 0.3928, 0.1445, 0.7863], ["O", 0.7757, 0.4621, 0.9543], ["O", 0.5166, 0.6781, 0.7493], ["O", 0.1298, 0.1626, 0.7712], ["O", 0.8864, 0.8225, 0.6118], ["Hf", 0.8265, 0.6496, 0.8223], ["O", 0.7459, 0.3449, 0.8714], ["O", 0.477, 0.7505, 0.5379], ["Hf", 0.3713, 0.4098, 0.9205], ["Hf", 0.9718, 0.6777, 0.7206], ["Ca", 0.601, 0.1554, 0.7179], ["O", 0.364, 0.1806, 0.7008], ["Hf", 0.8664, 0.8902, 0.9094], ["O", 0.7796, 0.5576, 0.634], ["O", 0.4156, 0.2829, 0.6075], ["O", 0.9778, 0.5208, 0.897], ["O", 0.9212, 0.4984, 0.7057], ["O", 0.8043, 0.7158, 0.761], ["Ca", 0.1437, 0.1937, 0.5376], ["O", 0.4037, 0.4064, 0.7493], ["Hf", 0.2749, 0.2682, 0.7513], ["O", 0.2313, 0.3979, 0.5454], ["O", 0.4957, 0.3012, 0.9514], ["O", 0.698, 0.7169, 0.4794], ["O", 0.6088, 0.8958, 0.7987], ["Hf", 0.1163, 0.8079, 0.818], ["Hf", 0.2369, 0.6746, 0.6336], ["O", 0.2884, 0.8229, 0.6712], ["O", 0.0188, 0.948, 0.7932], ["Hf", 0.591, 0.186, 0.6123], ["O", 0.4145, 0.6292, 0.6361], ["O", 0.5407, 0.5192, 0.5781], ["O", 0.2474, 0.4529, 0.6356], ["Hf", 0.6388, 0.8259, 0.7411], ["O", 0.2155, 0.5105, 0.898], ["O", 0.4676, 0.9816, 0.4776], ["O", 0.4747, 0.7811, 0.9551], ["Hf", 0.3661, 0.9933, 0.6824], ["O", 0.4294, 0.0611, 0.8629], ["O", 0.9812, 0.7665, 0.9467], ["Hf", 0.5995, 0.639, 0.632], ["O", 0.9554, 0.8415, 0.6927], ["O", 0.1256, 0.1293, 0.9901], ["O", 0.5122, 0.0487, 0.6493], ["Hf", 0.5562, 0.496, 0.7474], ["O", 0.8269, 0.9697, 0.9649], ["Ca", 0.8184, 0.3378, 0.7967], ["O", 0.7801, 0.3015, 0.4719], ["O", 0.2039, 0.1915, 0.4735], ["Hf", 0.0178, 0.1191, 0.8336], ["O", 0.1688, 0.9902, 0.7112], ["Hf", 0.8052, 0.351, 0.5301], ["Hf", 0.1063, 0.537, 0.54], ["Hf", 0.3346, 0.2168, 0.8484], ["O", 0.2328, 0.9472, 0.544], ["O", 0.7592, 0.0731, 0.6207], ["O", 0.2846, 0.9807, 0.9539], ["O", 0.3709, 0.3631, 0.4495], ["Hf", 0.9257, 0.1728, 0.6139], ["O", 0.2268, 0.3471, 0.8127], ["O", 0.4631, 0.3484, 0.8589], ["Hf", 0.3719, 0.8716, 0.513], ["O", 0.4302, 0.833, 0.8676], ["O", 0.2677, 0.2698, 0.9026], ["O", 0.0298, 0.0275, 0.5923], ["O", 0.191, 0.0691, 0.8563], ["Hf", 0.0127, 0.0541, 0.7406], ["O", 0.6928, 0.3533, 0.7373], ["Hf", 0.8826, 0.3726, 0.9132], ["O", 0.6554, 0.4969, 0.8029], ["Hf", 0.3656, 0.4661, 0.5847], ["O", 0.4602, 0.9295, 0.7351], ["O", 0.6049, 0.5258, 0.686], ["O", 0.6855, 0.717, 0.5809], ["O", 0.2767, 0.775, 0.4746], ["O", 0.9565, 0.0645, 0.6726], ["O", 0.1309, 0.6318, 0.8396], ["Hf", 0.1037, 0.6563, 0.906], ["O", 0.9387, 0.2519, 0.5559], ["Ca", 0.3153, 0.7452, 0.7399], ["O", 0.0062, 0.7069, 0.5412], ["O", 0.1299, 0.6082, 0.4552], ["Hf", 0.8624, 0.6547, 0.5853], ["O", 0.9965, 0.4566, 0.4922], ["O", 0.6277, 0.6292, 0.987], ["O", 0.8649, 0.8653, 0.4485], ["Hf", 0.101, 0.4485, 0.8446], ["O", 0.3162, 0.4579, 0.9768], ["O", 0.9357, 0.5077, 0.8113], ["Hf", 0.7604, 0.419, 0.6798], ["O", 0.1017, 0.7145, 0.7611], ["O", 0.2447, 0.0659, 0.6373], ["Hf", 0.2989, 0.9517, 0.8931], ["Hf", 0.0561, 0.4324, 0.6569], ["O", 0.6783, 0.2645, 0.5637], ["O", 0.1329, 0.8111, 0.6091], ["Hf", 0.1004, 0.946, 0.6515], ["Hf", 0.7973, 0.92, 0.658], ["O", 0.6641, 0.7864, 0.671], ["O", 0.102, 0.2623, 0.6215], ["O", 0.6287, 0.1267, 0.4465], ["O", 0.9004, 0.1542, 0.7821], ["O", 0.9614, 0.2742, 0.9571], ["Hf", 0.6091, 0.4599, 0.8629], ["O", 0.1666, 0.328, 0.7004], ["O", 0.6392, 0.1286, 0.9847], ["O", 0.0185, 0.9773, 0.4954], ["O", 0.0151, 0.5181, 0.5957], ["O", 0.1066, 0.6165, 0.6766], ["Hf", 0.6091, 0.6288, 0.526], ["Hf", 0.2689, 0.2519, 0.648], ["O", 0.9938, 0.2949, 0.8583], ["O", 0.1667, 0.8239, 0.8847], ["O", 0.7269, 0.9782, 0.7164], ["O", 0.1342, 0.6296, 0.9787], ["O", 0.9227, 0.0322, 0.8767], ["Hf", 0.442, 0.9627, 0.8056], ["Hf", 0.5552, 0.741, 0.8996], ["O", 0.528, 0.5155, 0.4832], ["O", 0.7826, 0.5312, 0.5405], ["O", 0.8969, 0.3246, 0.6502], ["O", 0.494, 0.5557, 0.9025]]}, "structure_after_r2scan": {"lattice_angstrom": [[10.88, 0.0, 0.0], [0.0, 10.88, 0.0], [0.0, 0.0, 31.369]], "sites_fractional": [["Si", 0.9732, 0.9639, 0.4436], ["Si", 0.2673, 0.2564, 0.4312], ["Si", 0.0187, 0.5031, 0.439], ["Si", 0.2214, 0.7095, 0.431], ["Si", 0.5229, 0.0271, 0.4302], ["Si", 0.7275, 0.2273, 0.4279], ["Si", 0.4707, 0.4662, 0.4391], ["Si", 0.7587, 0.7647, 0.4329], ["Si", 0.1234, 0.3694, 0.3916], ["Si", 0.3764, 0.1237, 0.3873], ["Si", 0.1162, 0.8672, 0.3946], ["Si", 0.3744, 0.6122, 0.392], ["Si", 0.6173, 0.3748, 0.3908], ["Si", 0.881, 0.1148, 0.3943], ["Si", 0.623, 0.874, 0.3897], ["Si", 0.8738, 0.6169, 0.3951], ["Si", 0.9976, 0.2454, 0.3484], ["Si", 0.2452, 0.9936, 0.3486], ["Si", 0.9952, 0.745, 0.3483], ["Si", 0.2463, 0.4958, 0.3468], ["Si", 0.4986, 0.2505, 0.3451], ["Si", 0.7519, 0.9988, 0.3473], ["Si", 0.4961, 0.7462, 0.3481], ["Si", 0.7484, 0.4984, 0.3485], ["Si", 0.125, 0.125, 0.3035], ["Si", 0.375, 0.375, 0.3035], ["Si", 0.125, 0.625, 0.3035], ["Si", 0.375, 0.875, 0.3035], ["Si", 0.625, 0.125, 0.3035], ["Si", 0.875, 0.375, 0.3035], ["Si", 0.625, 0.625, 0.3035], ["Si", 0.875, 0.875, 0.3035], ["Si", 0.0, 0.0, 0.2601], ["Si", 0.25, 0.25, 0.2601], ["Si", 0.0, 0.5, 0.2601], ["Si", 0.25, 0.75, 0.2601], ["Si", 0.5, 0.0, 0.2601], ["Si", 0.75, 0.25, 0.2601], ["Si", 0.5, 0.5, 0.2601], ["Si", 0.75, 0.75, 0.2601], ["Si", 0.125, 0.375, 0.2168], ["Si", 0.375, 0.125, 0.2168], ["Si", 0.125, 0.875, 0.2168], ["Si", 0.375, 0.625, 0.2168], ["Si", 0.625, 0.375, 0.2168], ["Si", 0.875, 0.125, 0.2168], ["Si", 0.625, 0.875, 0.2168], ["Si", 0.875, 0.625, 0.2168], ["Si", 0.0, 0.25, 0.1734], ["Si", 0.25, 0.0, 0.1734], ["Si", 0.0, 0.75, 0.1734], ["Si", 0.25, 0.5, 0.1734], ["Si", 0.5, 0.25, 0.1734], ["Si", 0.75, 0.0, 0.1734], ["Si", 0.5, 0.75, 0.1734], ["Si", 0.75, 0.5, 0.1734], ["Si", 0.125, 0.125, 0.1301], ["Si", 0.375, 0.375, 0.1301], ["Si", 0.125, 0.625, 0.1301], ["Si", 0.375, 0.875, 0.1301], ["Si", 0.625, 0.125, 0.1301], ["Si", 0.875, 0.375, 0.1301], ["Si", 0.625, 0.625, 0.1301], ["Si", 0.875, 0.875, 0.1301], ["Si", 0.0009, 0.9973, 0.0859], ["Si", 0.2521, 0.2524, 0.0852], ["Si", 0.9952, 0.5017, 0.0866], ["Si", 0.2504, 0.7556, 0.0865], ["Si", 0.499, 0.9999, 0.0853], ["Si", 0.7505, 0.2545, 0.0866], ["Si", 0.4999, 0.4994, 0.0854], ["Si", 0.753, 0.7516, 0.0849], ["Si", 0.1185, 0.3786, 0.0438], ["Si", 0.3827, 0.1317, 0.0401], ["Si", 0.1304, 0.879, 0.0396], ["Si", 0.3796, 0.6367, 0.0438], ["Si", 0.6293, 0.3776, 0.0405], ["Si", 0.878, 0.1294, 0.045], ["Si", 0.6295, 0.8793, 0.0413], ["Si", 0.88, 0.628, 0.0391], ["Si", 0.0218, 0.2273, 0.0004], ["Si", 0.2371, 0.0288, 0.998], ["Si", 0.0302, 0.7318, 0.9959], ["Si", 0.2303, 0.5278, 0.0069], ["Si", 0.5325, 0.2317, 0.9957], ["Si", 0.7402, 0.0267, 0.001], ["Si", 0.5291, 0.7331, 0.9982], ["Si", 0.7353, 0.5212, 0.9965], ["Hf", 0.0531, 0.8878, 0.5495], ["O", 0.2672, 0.617, 0.5643], ["O", 0.955, 0.765, 0.8571], ["O", 0.7175, 0.8346, 0.8949], ["O", 0.6619, 0.2831, 0.6525], ["O", 0.3074, 0.8503, 0.793], ["O", 0.6798, 0.6335, 0.8515], ["O", 0.4004, 0.1479, 0.7828], ["O", 0.787, 0.4692, 0.9507], ["O", 0.5421, 0.678, 0.7437], ["O", 0.136, 0.1779, 0.7683], ["O", 0.8961, 0.8379, 0.5975], ["Hf", 0.8275, 0.6868, 0.8182], ["O", 0.7643, 0.3494, 0.8679], ["O", 0.4809, 0.7655, 0.5375], ["Hf", 0.384, 0.4184, 0.9198], ["Hf", 0.986, 0.6802, 0.7145], ["Ca", 0.6241, 0.1614, 0.7103], ["O", 0.3806, 0.1869, 0.6963], ["Hf", 0.8789, 0.8941, 0.9089], ["O", 0.7945, 0.5714, 0.6301], ["O", 0.4266, 0.2788, 0.5978], ["O", 0.0078, 0.5112, 0.897], ["O", 0.9378, 0.505, 0.6988], ["O", 0.8225, 0.7386, 0.7531], ["Ca", 0.1471, 0.1787, 0.5319], ["O", 0.4038, 0.4204, 0.7383], ["Hf", 0.2846, 0.2755, 0.7459], ["O", 0.2293, 0.396, 0.5346], ["O", 0.4857, 0.2909, 0.9513], ["O", 0.6879, 0.7133, 0.4745], ["O", 0.6249, 0.8961, 0.7938], ["Hf", 0.1389, 0.7974, 0.8115], ["Hf", 0.2549, 0.6803, 0.6269], ["O", 0.2797, 0.8424, 0.6674], ["O", 0.0459, 0.95, 0.7909], ["Hf", 0.6074, 0.1891, 0.6054], ["O", 0.4291, 0.6778, 0.6452], ["O", 0.5328, 0.536, 0.5787], ["O", 0.2727, 0.4568, 0.6264], ["Hf", 0.6567, 0.8326, 0.7343], ["O", 0.2493, 0.5472, 0.8984], ["O", 0.4606, 0.9833, 0.4748], ["O", 0.4865, 0.7826, 0.9511], ["Hf", 0.3817, 0.0019, 0.6783], ["O", 0.4423, 0.0612, 0.8586], ["O", 0.9941, 0.7736, 0.9453], ["Hf", 0.6041, 0.6489, 0.6293], ["O", 0.9711, 0.8358, 0.6812], ["O", 0.1282, 0.1281, 0.987], ["O", 0.5277, 0.0533, 0.6444], ["Hf", 0.5634, 0.494, 0.7404], ["O", 0.8209, 0.9718, 0.9617], ["Ca", 0.8299, 0.3476, 0.7934], ["O", 0.7833, 0.2996, 0.4689], ["O", 0.2033, 0.181, 0.4682], ["Hf", 0.0288, 0.122, 0.8316], ["O", 0.182, 0.0116, 0.7078], ["Hf", 0.8223, 0.3582, 0.5245], ["Hf", 0.1145, 0.544, 0.5321], ["Hf", 0.3506, 0.2174, 0.8429], ["O", 0.2252, 0.9516, 0.5395], ["O", 0.7743, 0.0794, 0.6148], ["O", 0.2891, 0.9838, 0.9512], ["O", 0.3688, 0.3588, 0.4483], ["Hf", 0.9402, 0.1788, 0.6098], ["O", 0.2542, 0.3546, 0.8066], ["O", 0.4785, 0.3342, 0.864], ["Hf", 0.3663, 0.8748, 0.5107], ["O", 0.4454, 0.8356, 0.8629], ["O", 0.2523, 0.3151, 0.889], ["O", 0.0446, 0.035, 0.5908], ["O", 0.208, 0.0817, 0.8563], ["Hf", 0.0262, 0.0608, 0.7383], ["O", 0.7133, 0.3611, 0.7298], ["Hf", 0.8961, 0.3751, 0.9111], ["O", 0.6225, 0.4477, 0.7983], ["Hf", 0.3695, 0.4506, 0.5714], ["O", 0.4753, 0.9301, 0.7299], ["O", 0.6135, 0.5239, 0.6781], ["O", 0.6911, 0.7227, 0.5767], ["O", 0.2797, 0.7648, 0.4744], ["O", 0.9682, 0.0663, 0.67], ["O", 0.1388, 0.6204, 0.8351], ["Hf", 0.1099, 0.6665, 0.9013], ["O", 0.9484, 0.2508, 0.5516], ["Ca", 0.3379, 0.7375, 0.7295], ["O", 0.0114, 0.7077, 0.5348], ["O", 0.1296, 0.6031, 0.4549], ["Hf", 0.8666, 0.6571, 0.5787], ["O", 0.9888, 0.4554, 0.4889], ["O", 0.633, 0.6282, 0.9842], ["O", 0.8608, 0.865, 0.4487], ["Hf", 0.1499, 0.4353, 0.8529], ["O", 0.3094, 0.4461, 0.975], ["O", 0.9002, 0.5378, 0.8051], ["Hf", 0.7747, 0.427, 0.6731], ["O", 0.1191, 0.7143, 0.7539], ["O", 0.2635, 0.0731, 0.6319], ["Hf", 0.3126, 0.9548, 0.8907], ["Hf", 0.072, 0.4379, 0.6502], ["O", 0.6916, 0.276, 0.5588], ["O", 0.1432, 0.8126, 0.604], ["Hf", 0.1206, 0.9518, 0.6478], ["Hf", 0.8156, 0.9249, 0.6513], ["O", 0.6844, 0.7933, 0.666], ["O", 0.1185, 0.2692, 0.6162], ["O", 0.6276, 0.1263, 0.4455], ["O", 0.9099, 0.1529, 0.7812], ["O", 0.9627, 0.2688, 0.9549], ["Hf", 0.6193, 0.4528, 0.8594], ["O", 0.1825, 0.3357, 0.6935], ["O", 0.6366, 0.1258, 0.9836], ["O", 0.0112, 0.9829, 0.4942], ["O", 0.025, 0.52, 0.5885], ["O", 0.1277, 0.6176, 0.6698], ["Hf", 0.6056, 0.6373, 0.5241], ["Hf", 0.286, 0.2566, 0.6424], ["O", 0.0121, 0.3011, 0.853], ["O", 0.1869, 0.8272, 0.8777], ["O", 0.7434, 0.9858, 0.7097], ["O", 0.1376, 0.6281, 0.9782], ["O", 0.9341, 0.0341, 0.8745], ["Hf", 0.457, 0.958, 0.8018], ["Hf", 0.564, 0.7372, 0.8952], ["O", 0.51, 0.5133, 0.4871], ["O", 0.7813, 0.5366, 0.5363], ["O", 0.9121, 0.3321, 0.6446], ["O", 0.5109, 0.5516, 0.9022]]}, "definitions": "The barrier for holes is the channel's valence edge less the insulator's, and that for electrons is the insulator's conduction edge less the channel's. By our own rule, the glass's valence edge passes over one filled level for every 20 anions, which in oxides usually puts it 0.2 to 0.7 eV under the highest, and with nitrogen can put it further. Its conduction edge passes over up to as many empty levels that are spread over fewer than ten atoms.", "run_times": ["r²SCAN and HSE06 on the channel's crystal in our DFT code (8 atoms): 26 s on 16 vCPUs (Intel Xeon).", "melt, quench and vibrations of the glass with PET-MAD, 6 runs (99 atoms): 1,165 to 2,119 s each on 4 vCPUs (AMD EPYC, Intel Xeon).", "r²SCAN relaxation of the glass in our DFT code, 6 runs (99 atoms): 106 to 568 s each on 16 vCPUs (AMD EPYC, Intel Xeon).", "levels of the glass in our DFT code, once with HSE06 and twice with dielectric-dependent PBE0, 6 runs (99 atoms): 459 to 1,024 s each on 16 vCPUs (AMD EPYC, Intel Xeon).", "melt and quench of the insulator on the channel with PET-MAD, 10 runs (217 atoms): 577 to 1,484 s each on 16 vCPUs (AMD EPYC, Intel Xeon).", "r²SCAN relaxation of the stack in our DFT code, 10 runs (217 atoms): 171 to 624 s each on 16 vCPUs (AMD EPYC, Intel Xeon)."]}